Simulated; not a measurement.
{"formula": "Ba2YbNbO6", "space_group": "Fm-3m", "property": "magnetic ground state among collinear orders", "method": {"name": "r²SCAN", "program": "dft", "known_error": "On compounds of Ce, Yb and the actinides in our tests, it told rightly whether a magnet has a net moment or is an antiferromagnet in 29 of 41, and gave moments to 30 of 43 that have no magnetic order."}, "notes": ["The moments are spins alone, and a site's is that within a sphere whose radius is about 0.4 of its atom's shortest bond.", "The values with spin–orbit coupling rest on a further run, with no atom moved and the spins started along c. All the others leave it out.", "r²SCAN binds trivalent Yb too weakly, by about 0.6 eV for each Yb atom beyond its usual error, and divalent YbCl₂ by 0.4, in our tests against measurement. It also puts Yb's filled 4f levels too high, which narrows the gap of a compound of divalent Yb or closes it.", "Beside the open 4f shell of trivalent Ce, Eu or Yb, the gap in r²SCAN usually opens at the 4f levels, and was 4 to 8 times too narrow in our tests on five oxides.", "With spin–orbit coupling a gap in r²SCAN is usually too narrow, so it needn't be nearer the real one than the gap without."], "caution": "Some of these results are doubtful; see the notes after them.", "values": {"magnetic_order": "ferromagnetic", "kind_of_order_is_decided_in_this_method": false, "net_moment_μB_per_formula_unit": 1.0, "magnetisation_T": 0.079, "site_moments_μB": {"Yb": 0.94}, "with_spin_orbit": {"sizes_of_spin_moments_μB": {"Yb": 0.86}, "net_spin_moment_μB_per_formula_unit": 0.91}, "without_it_on_the_same_k_points": {"sizes_of_spin_moments_μB": {"Yb": 0.94}, "net_spin_moment_μB_per_formula_unit": 1.0}, "list_of_orders_from_another_structure_or_filling": [{"order": "parallel spins", "energy_meV_per_magnetic_atom": 0}, {"order": "spins opposed in half of the Yb–Yb pairs at 5.94 Å", "energy_meV_per_magnetic_atom": 0.1}, {"order": "spins opposed in 2/3 of the Yb–Yb pairs at 5.94 Å", "energy_meV_per_magnetic_atom": 1.6}]}, "structure": {"cell": {"a": 8.4}, "sites": [["Ba", "8c", 0.25, 0.25, 0.25], ["Yb", "4a", 0, 0, 0], ["Nb", "4b", 0.5, 0.5, 0.5], ["O", "24e", 0.2624, 0, 0]], "relaxed_in": "r²SCAN", "starting_structure": "a calculated one from the Materials Project"}, "ground_state": {"method": "r²SCAN", "program": "dft", "energy_above_hull_meV_per_atom": 0}, "notes_on_the_results": {"notes": ["Opposed spins lay about as low or lower in the rougher runs, and that order may not have been relaxed in the structure by which parallel spins then gained, so the kind of order isn't decided.", "By their coarse meshes of k-points, the list's energies can be several meV off.", "The runs in the list of orders had another structure, spin state or filling of the orbitals than the ground state, so their energies don't measure the coupling of its spins.", "This is the lowest state found from 11 collinear starts. The list's distances and energies, per Yb, are from rougher runs with fewer k-points, on one structure close to the final one. With the two compared states relaxed and with the full k-points, the best other state lies 4.0 meV per Yb higher.", "Parallel spins gain 430 meV per Yb on leaving the crystal's symmetry, under which the electrons share a degenerate level's orbitals equally. That comes from filling some of those orbitals rather than others, together with the distortion, and mostly from the filling if the atoms hardly move.", "Spin–orbit coupling, which the search of orders leaves out, splits an f shell's levels by itself, so the real crystal may gain nothing by distorting.", "A distortion to a lower symmetry strains the crystal by up to 0.2%, which is averaged out in the structure that is given."]}}